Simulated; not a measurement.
{"formula": "Tl2(C2H2O4)(C2O4)", "space_group": "P2_1/c", "property": "large polarons", "method": {"name": "r²SCAN+rVV10, by Fröhlich's model and Feynman's solution of it, from the band masses, the Born charges and the vibrations at Γ, with the response to a field in r²SCAN", "program": "dft", "known_error": "In our tests on six simple semiconductors and halides, the electrons' coupling lay within 20% of the value that follows from measurements in five (listed by Devreese, arXiv:cond-mat/0004497) and was half of it in CuCl (whose measured phonon we took from memory), and holes, edges of d or f bands and compounds of Pb, Bi or Po weren't tested."}, "notes": ["Spin–orbit coupling is left out. Where an edge is made of the levels of Tl, other than s levels, it can change that carrier's mass severalfold, and the other values change with the mass.", "Masses are in electron masses, at the polar phonons' energy from each band edge, and α is the Fröhlich coupling. The model leaves out short-range forces, which can trap a carrier whatever its α.", "Here k is in the reciprocal vectors of the cell that is given.", "The remaining notes are on the crystal's structure and ground state.", "The gap in r²SCAN+rVV10 is typically 20 to 30% too narrow, by our tests."], "caution": "Some of these results are doubtful; see the notes after them.", "values": {"electron_frohlich_coupling": 6.78, "electron_polaron_binding_meV": null, "electron_polaron_mass_m_e": null, "hole_frohlich_coupling": 8.91, "hole_polaron_binding_meV": null, "hole_polaron_mass_m_e": null, "mean_longitudinal_polar_phonon_meV": 34}, "structure": {"cell": {"a": 10.292, "b": 6.253, "c": 6.119, "beta": 94.35}, "sites": [["Tl", "4e", 0.1979, 0.0443, 0.4504], ["H", "4e", 0.2989, 0.571, 0.4359], ["C", "4e", 0.0567, 0.5493, 0.4406], ["C", "4e", 0.4907, 0.5881, 0.4114], ["O", "4e", 0.0306, 0.6816, 0.2915], ["O", "4e", 0.1697, 0.0157, 0.0063], ["O", "4e", 0.371, 0.65, 0.3614], ["O", "4e", 0.4173, 0.164, 0.1749]], "relaxed_in": "r²SCAN+rVV10", "starting_structure": "a calculated one from the Materials Project"}, "ground_state": {"method": "r²SCAN+rVV10", "program": "dft", "energy_above_hull_meV_per_atom": 81, "magnetic_order": "none"}, "notes_on_the_results": {"notes": ["ε∞ is 3.27 and ε₀ is 10.1, and 1/ε∞ − 1/ε₀, as a mean over directions, is 0.207. The longitudinal polar modes that screen most lie between 10 and 200 meV. One mean stands for them only roughly.", "Electrons, at Γ: the conductivity mass is 2.0, and α uses ⟨√m⟩² = 2.0. Summed over the polar modes, α is 6.78, and with a mean phonon of 34 meV the length √(ħ/2mω) is 7.5 Å. The polaron is bound by 262 meV, and its mass is 25. The polaron's binding and mass count as no value, since so strongly coupled a carrier may well trap itself and hop, which a large polaron's model doesn't describe.", "Holes, at a point near k = (0.03, 0, 0.45): the conductivity mass is 3.3, and α uses ⟨√m⟩² = 3.5, over 2 bands. Summed over the polar modes, α is 8.91, and with a mean phonon of 34 meV the length √(ħ/2mω) is 5.6 Å. The polaron is bound by 386 meV, and its mass is 340. With the band's anisotropy, the coupling is taken to add to the polaron's mass as α = 9.87 would in a round band. The bands' mixing, which is left out, would make the polaron heavier. By direction and band, the masses run from about 1.3 to 6.1 or more, so one mass stands for them only roughly. The polaron's binding and mass count as no value, since so strongly coupled a carrier may well trap itself and hop, which a large polaron's model doesn't describe."]}, "run_times": {"this_property": ["r²SCAN+rVV10 finite-difference Γ-point phonons with their ground state (32 atoms, 24 k-points): 7.3 min on 16 vCPUs (Intel Xeon).", "r²SCAN DFPT permittivity and Born charges with their ground state (32 atoms, 24 k-points, further k-points of its own for the field's response): 37 s on 16 vCPUs (Intel Xeon).", "r²SCAN+rVV10 single point with band energies, 2 runs (32 atoms, 24 k-points): 32 s (bands at 196 k-points) and 41 s (bands at 105 k-points) on 16 vCPUs (Intel Xeon).", "Together these used 2.4 vCPU-hours."]}}